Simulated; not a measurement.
{"title": "HF replacing Cl on (*O)₃SiCl, on α-cristobalite SiO₂(101) with 4.9 Cl per nm²", "sort": "exchange of an end group", "process": "chemical etching, by neutral molecules or atoms in a vacuum, with no ions, light or solvent", "equation": "(*O)₃SiCl + HF(g) → (*O)₃SiF + HCl(g)", "notation": "A star marks an atom that is bound to the rest of the solid, a dot a dangling bond, and (g) one molecule or atom in the gas.", "surface": "α-cristobalite SiO₂(101) with 4.9 Cl per nm².", "molecules": ["HF, hydrogen fluoride"], "series": [{"series": "A molecule breaks one of a surface atom's bonds (the proton's relay: none; the surface: α-cristobalite SiO₂(101) with 4.9 Cl per nm²; the site: 1; the bond: to Cl; the atom's end groups: Cl; the atom's bonds to the solid: 3)", "what_changes": "the etchant", "here": "HF"}, {"series": "A molecule breaks one of a surface atom's bonds (the etchant: HF; the surface: α-cristobalite SiO₂(101) with 4.9 Cl per nm²; the site: 1; the bond: to Cl; the atom's end groups: Cl; the atom's bonds to the solid: 3)", "what_changes": "the proton's relay", "here": "none"}, {"series": "A molecule breaks one of a surface atom's bonds (the etchant: HF; the proton's relay: none; the atom's end groups: Cl; the atom's bonds to the solid: 3; the kind of bond: an end group's)", "what_changes": "the surface and its site", "here": "α-cristobalite SiO₂(101) with 4.9 Cl per nm²; site 1; (*O)₃SiCl; bond to Cl"}], "method": {"slab": "The slab was cut from the bulk crystal, with two sheets of tetrahedra. Its lowest layers are held at the bulk's places, and their cut bonds are capped with H. Its top was annealed with the learned potential PET-MAD-S 1.6, and r²SCAN+rVV10 then chose among several forms. For this record DFT relaxed all but the 40 held atoms of the slab's 104 (Si₃₂H₈O₅₆Cl₈), in a periodic cell of 12.86 by 12.86 Å at 99° (1.63 nm²) that is 25 Å high. The cell's sides and the held atoms' places were set beforehand, with our DFT code, another plane-wave PAW code.", "dft": "Plane-wave PAW DFT in VASP 6.6.1, with a cutoff of 500 eV, the Γ point alone, Gaussian smearing of 0.01 eV and a dipole correction. Each gas is one molecule in a box, at the same cutoff. The PAW datasets are VASP's Cl_h, F_GW_new, H_GW, O_GW_new and Si, whose projectors are applied in real space on slabs. Structures were converged on r²SCAN+rVV10's own forces, to 0.03 eV/Å unless a doubt says otherwise, by our optimiser, in which a learned potential only chooses the next point. Each energy is then a single point from a fresh start, with its total moment held at a whole number. Where a closed shell on a slab had orbitals that polarise easily, or a narrow gap, a start with opposed moments was tried too, and a triplet if that won, if the gap was narrow or, in r²SCAN+rVV10, if one atom had filled and empty levels close together. A molecule with a small gap was tried at other total moments. Other methods began from r²SCAN+rVV10's moments, and on a slab kept an open shell's total. The lowest state is given, and that search can miss a lower one. The values in HSE06-D3(BJ), rev-vdW-DF2 and RPBE are such single points on r²SCAN+rVV10's structures, and not those methods' own minima or saddles. RPBE has no dispersion term, so can put a state that dispersion binds, as it does a large adsorbed molecule, far too high. Short launches in RPBE start each run, seed its spins, and print the charges of r²SCAN+rVV10's orbitals, which they then hold still. Their energies and forces, of which VASP can warn, aren't used. HSE06's exact exchange is on VASP's coarser grid (PRECFOCK = Fast), which by an estimate puts about 1% of such cases off by 0.02 to 0.05 eV, or over 10% of a small value.", "search": "Paths were searched with the potential PET-MAD (PET-MAD-S 1.6, learned from r²SCAN without spin), with D3(BJ) added. From 1 choice of reacting atoms it relaxed 112 poses with the bonds half made, tried to climb from 16 of them to saddles, and drove the bonds from 10 other starts, and found 26 paths, repeats included. 5 of the lowest paths were then tried in DFT. The record gives one that runs downhill from the gas if there is one, and otherwise the lowest, preferring those without side reactions. Each saddle has a negative curvature in DFT, and was followed down on both sides. A lower path, or another reaction altogether, may exist. Any barrier between the gas and the path's start wasn't searched for in DFT. Beside those counts, a second search from 40 new starts, with another learned potential, offered DFT two further paths. The path that is given came from it. The lowest product was also sought by a second search, from new starts.", "clusters": "A value “on a cluster” is the slab's in HSE06-D3(BJ), plus the named method's less HSE06-D3(BJ)'s on H4ClFO3Si, which is cut from each structure around the reacting atoms, with H on its 3 cut bonds. A gas is its own cluster. Those runs are PySCF's, all-electron and scalar-relativistic (X2C), with density fitting and no counterpoise correction. The functionals are in x2c-TZVPPall with added diffuse functions, and the VV10 and rVV10 terms are evaluated on densities that were converged without them. CCSD(T) is on restricted Hartree–Fock orbitals in x2c-TZVPPall, with a frozen core, and without the empty natural orbitals that MP2 and HSE06 hardly fill. MP2 adds those orbitals and the step to x2c-QZVPPall with diffuse functions, without extrapolating. Whatever the cluster leaves out, such as most of a molecule's binding by dispersion, stays the hybrid's. As a test of the cut, the change from r²SCAN+rVV10 to HSE06-D3(BJ) in the barrier differs by 0.04 eV between cluster and slab, or 3% of that value. In six steps of deposition, ωB97M-V's values on a cluster lay a mean 0.07 eV (6%) from its values on the whole slab in our DFT code, mostly binding more, and 0.19 eV (25%) for one adsorption.", "zero_point_terms": "They are harmonic, from the vibrations of 7 atoms at and around the reacting bonds, with all the others held. DFT's are from central differences of 0.03 Å, which soften the turning of an X–H, so that a free H₂'s or HF's reads up to about 200i cm⁻¹. "}, "known_errors": ["Where 17 saddles from the same search were set against experiments, mostly for small molecules on silicon and metals, r²SCAN+rVV10's energy from the gas was off by 0.38 eV on average (70% of their mean size), and too low in 16. Against seven measured activation energies of eliminations from silanes, halodisilanes and germanes in the gas, r²SCAN+rVV10 with zero-point terms was off by 0.18 eV on average (8%), and missed our mark on the changes between like reactions (0.28 eV off, or about 100% of their mean size). On those molecules ωB97M-V (7%) and CCSD(T) (5%) met our marks. The highest step of one atom's removal didn't predict the measured activation energies of eight whole etches of Si and SiO₂, and missed our mark. Three of those, all by halogens or their atoms, had a stage for which no path to a stable product was found, and the other five were off by 0.8 eV on average (about 80%). These checks, and any counts of repeated searches, are from calculations in our DFT code, another code. The quickest 26 of 28 steps that were searched afresh in both codes had the same sort of outcome, though in one a search found only a part of the path. Their r²SCAN+rVV10 barriers and other energies differed by a mean 0.018 eV (under 2%), and by at most 0.05 eV but for two reaction energies (0.13 and 0.28 eV), whose searches probably found different products. The other 2 weren't compared.", "In a random 44 steps with a whole barrier, a harder search from another seed moved that by a mean 0.04 eV (3%), and lowered no highest saddle by over 0.05 eV, but in two it found only a barrier 0.3 or 0.5 eV (5 or 48%) higher. Of eight with a partial or stray path, it lowered one by 1.05 eV (75% of those barriers' mean). Of 11 with no barrier, it gave a saddle in one. ", "Energies are electronic ones, extrapolated to no smearing, with no zero-point, thermal or entropy terms and no spin–orbit coupling. They hold for this slab and coverage, and the slab's size wasn't varied for this case."], "reacting_bonds": {"mechanism_searched": "The reacting Si atom gains F, and the Cl atom from which it parts gains H.", "site_and_mechanism": "directly", "bonds_to_form": ["Si81–F105", "Cl101–H106"], "bonds_to_break": ["F105–H106", "Si81–Cl101"]}, "outcome": "One saddle was found on the path.", "values": [{"quantity": "barrier", "definition": "The energy of the saddle less that of the path's start.", "eV": {"r²SCAN+rVV10": 1.31, "CCSD(T) on a cluster": 1.54, "HSE06-D3(BJ)": 1.4, "rev-vdW-DF2": 1.24, "RPBE": 1.35, "ωB97M-V on a cluster": 1.4}, "agreement": "The slab's 3 methods with dispersion span 0.16 eV, or 12% of r²SCAN+rVV10's value.", "zero_point_term_to_add_eV": {"r²SCAN+rVV10": -0.06}}, {"quantity": "saddle's energy from the gas", "definition": "The energy of the saddle less that of the reactants apart. It's negative where the saddle lies below the gas's level.", "eV": {"r²SCAN+rVV10": 1.04, "CCSD(T) on a cluster": 1.38, "HSE06-D3(BJ)": 1.22, "rev-vdW-DF2": 1.03, "RPBE": 1.41, "ωB97M-V on a cluster": 1.23}, "agreement": "The slab's 3 methods with dispersion agree on the sign, and span 0.19 eV, or 18% of r²SCAN+rVV10's value. RPBE, without dispersion, has the same sign as r²SCAN+rVV10.", "zero_point_term_to_add_eV": {"r²SCAN+rVV10": -0.01}}, {"quantity": "reverse barrier", "definition": "The energy of the saddle less that of the path's end.", "eV": {"r²SCAN+rVV10": 1.8, "CCSD(T) on a cluster": 2.11, "HSE06-D3(BJ)": 1.84, "rev-vdW-DF2": 1.69, "RPBE": 1.86, "ωB97M-V on a cluster": 1.92}, "agreement": "The slab's 3 methods with dispersion span 0.15 eV, or 8% of r²SCAN+rVV10's value.", "zero_point_term_to_add_eV": {"r²SCAN+rVV10": -0.01}}, {"quantity": "largest rise", "definition": "Each method's own largest rise from one state to a later one, between the reactants and the products, among the states that it calculated. In r²SCAN+rVV10 it's from the path's start to the saddle.", "eV": {"r²SCAN+rVV10": 1.31, "CCSD(T) on a cluster": 1.54, "HSE06-D3(BJ)": 1.4, "rev-vdW-DF2": 1.24, "RPBE": 1.41, "ωB97M-V on a cluster": 1.4}, "agreement": "The slab's 3 methods with dispersion span 0.16 eV, or 12% of r²SCAN+rVV10's value.", "zero_point_term_to_add_eV": {"r²SCAN+rVV10": -0.06}}, {"quantity": "adsorption energy", "definition": "The energy of the path's start less that of the reactants apart. It's negative where the gas binds, before it reacts. Only places near the reacting sites were searched.", "eV": {"r²SCAN+rVV10": -0.27, "CCSD(T) on a cluster": -0.16, "HSE06-D3(BJ)": -0.18, "rev-vdW-DF2": -0.21, "RPBE": 0.06, "ωB97M-V on a cluster": -0.18}, "agreement": "The slab's 3 methods with dispersion agree on the sign, and span 0.09 eV, or 33% of r²SCAN+rVV10's value. RPBE, without dispersion, has the opposite sign to r²SCAN+rVV10.", "zero_point_term_to_add_eV": {"r²SCAN+rVV10": 0.05}}, {"quantity": "reaction energy", "definition": "The energy of the products apart less that of the reactants apart. It's negative where the step releases energy. The surface after was relaxed from this path's end, and may not be in its lowest form.", "eV": {"r²SCAN+rVV10": -0.55, "CCSD(T) on a cluster": -0.52, "HSE06-D3(BJ)": -0.42, "rev-vdW-DF2": -0.47, "RPBE": -0.58, "ωB97M-V on a cluster": -0.48}, "agreement": "The slab's 3 methods with dispersion agree on the sign, and span 0.13 eV, or 24% of r²SCAN+rVV10's value. RPBE, without dispersion, has the same sign as r²SCAN+rVV10.", "zero_point_term_to_add_eV": {"r²SCAN+rVV10": -0.03}}, {"quantity": "reaction energy before anything leaves", "definition": "The energy of the path's end less that of the reactants apart.", "eV": {"r²SCAN+rVV10": -0.76, "CCSD(T) on a cluster": -0.72, "HSE06-D3(BJ)": -0.62, "rev-vdW-DF2": -0.66, "RPBE": -0.45, "ωB97M-V on a cluster": -0.69}, "agreement": "The slab's 3 methods with dispersion agree on the sign, and span 0.14 eV, or 18% of r²SCAN+rVV10's value. RPBE, without dispersion, has the same sign as r²SCAN+rVV10.", "zero_point_term_to_add_eV": {"r²SCAN+rVV10": 0.0}}, {"quantity": "desorption energy of what leaves", "definition": "The energy of the products apart less that of the path's end. It includes the surface's relaxation afterwards, and no barrier to it was searched for.", "eV": {"r²SCAN+rVV10": 0.21, "CCSD(T) on a cluster": 0.2, "HSE06-D3(BJ)": 0.21, "rev-vdW-DF2": 0.18, "RPBE": -0.13, "ωB97M-V on a cluster": 0.21}, "agreement": "The slab's 3 methods with dispersion agree on the sign, and span 0.03 eV, or 14% of r²SCAN+rVV10's value. RPBE, without dispersion, has the opposite sign to r²SCAN+rVV10.", "zero_point_term_to_add_eV": {"r²SCAN+rVV10": -0.03}}], "rate_constants": {"about": "log₁₀ of rates in s⁻¹ over one saddle at one site, by harmonic transition-state theory. Each takes its method's energies, and r²SCAN+rVV10's quantum vibrations of the atoms that the zero-point terms cover, with those under 50 cm⁻¹ raised to that. The spread is that of the methods with dispersion. It isn't the whole error, since tunnelling, other paths, anharmonic motion and the other atoms' entropy are left out. None is given where a barrier is too low for the theory, or from a molecule that the method binds by under 3kT. They haven't been checked against measurements, and aren't rates of growth or etching.", "tables": [{"of": "From the gas over the saddle. It's for a free site and an ideal gas at 1 Torr, and holds while adsorbed molecules mostly desorb again. None is given where they would mostly fill the site.", "rates": [{"celsius": 25, "log10_per_second": {"r²SCAN+rVV10": -14.5, "CCSD(T) on a cluster": -20.3, "HSE06-D3(BJ)": -17.5, "rev-vdW-DF2": -14.4, "RPBE": -20.7, "ωB97M-V on a cluster": -17.7}, "spread_in_decades": 5.9}, {"celsius": 250, "log10_per_second": {"r²SCAN+rVV10": -7.2, "CCSD(T) on a cluster": -10.5, "HSE06-D3(BJ)": -8.9, "rev-vdW-DF2": -7.1, "RPBE": -10.8, "ωB97M-V on a cluster": -9.0}, "spread_in_decades": 3.4}, {"celsius": 600, "log10_per_second": {"r²SCAN+rVV10": -3.3, "CCSD(T) on a cluster": -5.2, "HSE06-D3(BJ)": -4.3, "rev-vdW-DF2": -3.2, "RPBE": -5.4, "ωB97M-V on a cluster": -4.3}, "spread_in_decades": 2.0}]}, {"of": "From the path's start over the saddle. The molecule can desorb instead, so this doesn't rank gases by how readily they react.", "rates": [{"celsius": 25, "log10_per_second": {"r²SCAN+rVV10": -9.5, "CCSD(T) on a cluster": -13.4, "HSE06-D3(BJ)": -11.0, "rev-vdW-DF2": -8.4, "RPBE": null, "ωB97M-V on a cluster": -11.1}, "spread_in_decades": 5.0}, {"celsius": 250, "log10_per_second": {"r²SCAN+rVV10": -0.6, "CCSD(T) on a cluster": null, "HSE06-D3(BJ)": null, "rev-vdW-DF2": 0.0, "RPBE": null, "ωB97M-V on a cluster": null}}]}, {"of": "Backwards from the path's end over the saddle. The molecule can desorb instead, so this doesn't rank gases by how readily they react.", "rates": [{"celsius": 25, "log10_per_second": {"r²SCAN+rVV10": -18.8, "CCSD(T) on a cluster": -24.0, "HSE06-D3(BJ)": -19.5, "rev-vdW-DF2": -17.0, "RPBE": null, "ωB97M-V on a cluster": -20.8}, "spread_in_decades": 7.0}, {"celsius": 250, "log10_per_second": {"r²SCAN+rVV10": -6.1, "CCSD(T) on a cluster": -9.0, "HSE06-D3(BJ)": -6.4, "rev-vdW-DF2": -5.0, "RPBE": null, "ωB97M-V on a cluster": -7.2}, "spread_in_decades": 4.0}]}]}, "notes": ["A separate search over sites and conformers found no product of this equation alone that lies more than 0.05 eV below this path's."], "states": {"about": "All of these are r²SCAN+rVV10's, unless a key names another method. An atom's number is its place in the cell, and a bonded neighbour is any atom within about 1.3 times the sum of the covalent radii, which at a saddle can be a mere contact. Energies count from the surface before the step, with any arriving gas far away. An imaginary wavenumber is from DFT's curvature along a direction that the optimiser's model gave, so its size is roughly a lower limit. Stiff vibrations are the harmonic ones above 1300 cm⁻¹, of the atoms around the reacting bonds alone. A slab's gap and edges are those of the whole thin slab at its k-points, surface states and underside included, so they aren't the material's own. Where a molecule has no bound empty level, its LUMO is a state of its box. The dipole is the whole cell's, and is positive where its positive end is on top. Bader's charges are from VASP's smooth valence density, in basins that critic2 found, and in tests lay up to 0.23 e from those of our DFT code (about 6% of Si's, and 10% of H's). ", "in_order": [{"state": "the surface before the step", "is": "a minimum", "lengths_Å": {"Si81–Cl101": 2.01}, "bonded_neighbours_Å": {"Si81": "O85 1.61, O78 1.61, O57 1.62, Cl101 2.01", "Cl101": "Si81 2.01"}, "bader_charges_e": {"Si81": 3.18, "Cl101": -0.75}, "gap_eV": {"r²SCAN+rVV10": 6.8, "HSE06-D3(BJ)": 7.76}, "band_edges_from_the_vacuum_eV": {"r²SCAN+rVV10": {"highest_filled": -8.57, "lowest_empty": -1.77}, "HSE06-D3(BJ)": {"highest_filled": -9.28, "lowest_empty": -1.51}}, "dipole_e_Å": -0.62}, {"state": "the arriving gas", "is": "a molecule of HF", "lengths_Å": {"F105–H106": 0.92}, "stiff_vibrations_per_cm": [4055], "bonded_neighbours_Å": {"F105": "H106 0.92", "H106": "F105 0.92"}, "bader_charges_e": {"F105": -0.77, "H106": 0.77}, "homo_lumo_gap_eV": {"r²SCAN+rVV10": 9.72, "HSE06-D3(BJ)": 10.73}}, {"state": "the path's start", "is": "a minimum", "energy_eV": -0.27, "lengths_Å": {"Si81–F105": 3.77, "Cl101–H106": 2.44, "F105–H106": 0.93, "Si81–Cl101": 2.03}, "stiff_vibrations_per_cm": [3893], "bonded_neighbours_Å": {"Si81": "O85 1.61, O78 1.61, O57 1.61, Cl101 2.03", "Cl101": "Si81 2.03", "F105": "H106 0.93", "H106": "F105 0.93"}, "bader_charges_e": {"Si81": 3.19, "Cl101": -0.75, "F105": -0.82, "H106": 0.79, "sum over the atoms from the gas": -0.02}, "gap_eV": {"r²SCAN+rVV10": 6.7, "HSE06-D3(BJ)": 7.67}, "dipole_e_Å": -0.63}, {"state": "the saddle", "is": "a saddle", "energy_eV": 1.04, "lengths_Å": {"Si81–F105": 1.88, "Cl101–H106": 1.61, "F105–H106": 1.09, "Si81–Cl101": 2.34}, "angles_deg": {"H106–F105–Si81": 90, "Cl101–Si81–F105": 72, "F105–H106–Cl101": 134, "Si81–Cl101–H106": 64}, "imaginary_wavenumber_per_cm": 339, "stiff_vibrations_per_cm": [1771], "bonded_neighbours_Å": {"Si81": "O85 1.61, O78 1.63, O57 1.64, F105 1.88, Cl101 2.34", "Cl101": "H106 1.61, Si81 2.34", "F105": "H106 1.09, Si81 1.88", "H106": "F105 1.09, Cl101 1.61"}, "bader_charges_e": {"Si81": 3.2, "Cl101": -0.63, "F105": -0.8, "H106": 0.64}, "gap_eV": {"r²SCAN+rVV10": 6.55, "HSE06-D3(BJ)": 7.52}, "dipole_e_Å": -0.51}, {"state": "the path's end", "is": "a minimum", "energy_eV": -0.76, "lengths_Å": {"Si81–F105": 1.58, "Cl101–H106": 1.28, "F105–H106": 2.39, "Si81–Cl101": 3.68}, "stiff_vibrations_per_cm": [2943], "bonded_neighbours_Å": {"Si81": "F105 1.58, O85 1.61, O78 1.61, O57 1.61", "Cl101": "H106 1.28", "F105": "Si81 1.58", "H106": "Cl101 1.28"}, "bader_charges_e": {"Si81": 3.26, "Cl101": -0.31, "F105": -0.84, "H106": 0.32}, "gap_eV": {"r²SCAN+rVV10": 6.46, "HSE06-D3(BJ)": 7.41}, "dipole_e_Å": -0.64}, {"state": "the surface after the step", "is": "a minimum", "lengths_Å": {"Si81–F105": 1.57}, "bonded_neighbours_Å": {"Si81": "F105 1.57, O85 1.61, O78 1.61, O57 1.61", "F105": "Si81 1.57"}, "bader_charges_e": {"Si81": 3.26, "F105": -0.84}, "gap_eV": {"r²SCAN+rVV10": 6.79, "HSE06-D3(BJ)": 7.76}, "band_edges_from_the_vacuum_eV": {"r²SCAN+rVV10": {"highest_filled": -8.61, "lowest_empty": -1.83}, "HSE06-D3(BJ)": {"highest_filled": -9.33, "lowest_empty": -1.57}}, "dipole_e_Å": -0.67}, {"state": "the leaving gas", "is": "a molecule of HCl", "lengths_Å": {"Cl101–H106": 1.28}, "stiff_vibrations_per_cm": [2977], "bonded_neighbours_Å": {"Cl101": "H106 1.28", "H106": "Cl101 1.28"}, "bader_charges_e": {"Cl101": -0.3, "H106": 0.3}, "homo_lumo_gap_eV": {"r²SCAN+rVV10": 7.79, "HSE06-D3(BJ)": 8.3}}]}, "structures": {"about": "Positions in Å of the reacting groups and the atoms that hold them, with the vacuum along +z. The minima and saddles are r²SCAN+rVV10's. The slab is periodic in its plane, so two bonded atoms may be printed a cell apart.", "the path's start": "O57 5.40 11.04 11.77; O78 3.94 13.11 12.39; Si81 5.25 12.27 12.80; O85 6.56 13.21 12.82; Cl101 5.07 11.59 14.71; F105 8.42 11.68 14.75; H106 7.50 11.69 14.85", "the saddle": "O57 5.40 11.08 11.83; O78 4.02 13.08 12.33; Si81 5.31 12.29 12.93; O85 6.66 13.17 12.86; Cl101 4.63 13.02 15.05; F105 5.89 11.03 14.20; H106 5.49 11.65 15.00", "the path's end": "O57 5.37 11.00 11.78; O78 3.95 13.11 12.36; Si81 5.24 12.25 12.79; O85 6.57 13.13 12.82; Cl101 4.94 14.75 15.48; F105 5.00 11.70 14.26; H106 4.59 13.54 15.72"}, "run_times": ["search for the step's paths with the learned potential PET-MAD and D3(BJ) (106 atoms): 1,187 s on 16 vCPUs (AMD EPYC).", "starts for a second search with the learned potential PET-MAD and D3(BJ) (106 atoms): 461 s on 8 vCPUs (AMD EPYC).", "searches for saddles and their ends with a learned potential, and not DFT (106 atoms): 42 s on one shared H100.", "single points on a second search's paths with the learned potential PET-MAD and D3(BJ) (106 atoms): 122 s on 4 vCPUs (AMD EPYC).", "search for the lowest product with the learned potential PET-MAD and D3(BJ) (106 atoms): 136 s on 16 vCPUs (Intel Xeon).", "first guesses at the step's saddles with the learned potential PET-MAD and D3(BJ) (106 atoms): 440 s on 16 vCPUs (AMD EPYC).", "relaxations with a learned potential, and not DFT (104 atoms): 26 s on one shared H100.", "checks of the proposed structures with the learned potential PET-MAD and D3(BJ) (106 atoms): 20 s on 8 vCPUs (Intel Xeon).", "single points of a molecule or a capped cluster in HSE06-D3(BJ), ωB97M-V, r²SCAN+rVV10, in a triple-zeta basis, in PySCF, 7 runs (2 to 10 atoms): 8 to 72 s each on 8 vCPUs (AMD EPYC).", "CCSD(T) of a molecule or a capped cluster in a triple-zeta basis, with MP2 in a quadruple-zeta one, in PySCF, 7 runs (2 to 10 atoms): 6 to 144 s each on 8 vCPUs (AMD EPYC)."]}